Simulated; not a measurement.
{"title": "Electromigration: the electrons' wind on Al as it jumps into a vacancy of Al5Mo", "method": "Plane-wave PAW DFT, at 570 eV with a Fermi–Dirac smearing of 0.1 eV and no spin–orbit coupling, in a cell of 192 sites at the cold lattice. r²SCAN relaxed this named jump's ends, from shaken starts, and its path, by a nudged elastic band of five images that also tried three routes to the side, and searched its start and top for lower electronic states. Other routes through the crystal weren't searched here. On a spline through that band, and with no further relaxation, 9 images gave self-consistent Hamiltonians on 4×4×4 k-points, which the program projected on s, p and d orbitals on 2×2×2. The highest energy is that of a parabola through the top three. The wind is from our own script, and not from that program. It sets each Hamiltonian into the infinite crystal, solves for the scattered waves at the Fermi level (broadened by 0.06 eV) to all orders, fills them as a current would with one relaxation time for all, and sums their work on the atom and its yielding neighbours. Between images it interpolates the Hamiltonians by a cubic, and takes more points of that wherever the force peaks. PBEsol, RPBE and LAK take the same path, scaled to each one's own volume of the crystal, and start from the same spin state. This is a jump in the bulk, whereas atoms in a thin line mostly move along its boundaries and faces. LAK's energies aren't given.", "our tests": "From cells of 64 sites to ones of 108 or 125, r²SCAN's K changed by 1 to 11% for the own atoms of Al, Cu and Mo, by 9 µΩ·cm (over half of a value near zero) for Rh's, and by 40% for Ni in NiAl. From about 100 sites to twice as many, it changed by 7% for that jump and by 4% for one of Al in CuAl2. Twice as many images changed it by 2% or less for Mn in Cu and Nb in Al3Nb, by 3 and 12 µΩ·cm (17% and nearly all, of values near zero) for Ir in IrAl and Rh in RhSi, and by 6 to 48% for Co in Cu, Rh, Ir, W and Co2Si, whose electronic state seems to switch on the way. A band of 11 images changed it by at most 5% in five crooked jumps, and twice the broadening raised Mo's by 11%. On unrelaxed jumps in PBEsol, a rough second route through the program's own linear response gave the force at the top within about 15% in Cu and Al and 35% in Mo. The single relaxation time is untested, and matters most where electrons and holes nearly cancel.", "lab check": "This method missed its lab check. Against 14 firmly measured effective charges times resistivities, nearly all in noble or simple metals, the main method had the wrong sign in 1 (sodium, whose cold cell distorted), and erred by a factor of 1.7 on average, with a wrong sign counted as tenfold. Against 14 less certain ones it had the wrong sign in 4, and the factor was 3.3. In transition metals its sign was wrong in 3 of 4. Most measurements include the direct force, and laboratories differ severalfold. We found none for Ru, Mo, Rh, Ir, W or a compound.", "host": {"formula": "Al5Mo", "structure": "space group R-3c", "space group": "R-3c (167)", "a, b and c in r²SCAN, Å": [4.904, 4.904, 26.216]}, "jump": {"sites": "from the Al site 18e to another", "length, Å": 2.79, "in units of a, b and c": [-0.66, -0.34, 0.0], "its path, in r²SCAN": "With its copies this jump leads only within layers."}, "result": {"about": "K is the current's work over the whole jump, divided by the jump's length, the charge e and the current density. It's negative where the atom is pushed along the electrons' flow, towards the anode, and K over the metal's resistivity is the wind's part of this jump's effective charge Z*. The field's direct force isn't in it. An element's measured Z* combines all the jumps that carry it through the crystal, and a solute's also has the flow of vacancies around it.", "the wind's coefficient K, in µΩ·cm, for a current along the jump": {"r²SCAN": -28, "PBEsol": -28, "RPBE": -30, "LAK": -29}, "K with the Fermi level 0.05 eV lower and higher, in r²SCAN": [-25, -32], "direction": "As calculated, with the current along the jump, the wind pushes it along the electrons' flow in each method, and their range is 7% of their mean. K's real sign may be the opposite, since this method often had the wrong sign against the few, uncertain measurements in transition metals.", "the size of its mean force at 10 MA/cm², in r²SCAN, eV/µm": 0.028, "the highest energy over the start, with no current, eV": {"r²SCAN": 0.51, "PBEsol": 0.46, "RPBE": 0.45}, "rates": {"about": "The common logarithm of (kT/h) exp(−E/kT), per second, for this jump once the vacancy is there, with the highest energy as E. The prefactor is assumed, so it may be a power of ten or two off. In our tests, larger cells changed such barriers by up to 7%, or by up to about 2.5 powers of ten at 105 °C.", "105 °C": {"r²SCAN": 6.1, "PBEsol": 6.8, "RPBE": 6.9}, "400 °C": {"r²SCAN": 9.3, "PBEsol": 9.7, "RPBE": 9.8}}}, "along the path, in r²SCAN": {"the atom's progress along the jump at each image, Å": [0.18, 0.46, 0.77, 1.11, 1.45, 1.79, 2.12, 2.43, 2.68], "energy at each image, eV": [0.0, 0.07, 0.23, 0.4, 0.51, 0.48, 0.31, 0.1, 0.0], "K in each stretch between images, µΩ·cm": [-41, -52, -55, -48, -39, -24, -1, 18], "its nearest atoms in r²SCAN, Å": {"at the start": ["1 Al at 2.67", "1 Mo at 2.68", "1 Al at 2.70", "1 Al at 2.72", "1 Mo at 2.72", "1 Al at 2.74", "2 Al at 2.78", "1 Al at 2.84", "1 Al at 3.01", "1 Al at 3.07"], "at the top": ["1 Al at 2.50", "1 Al at 2.54", "1 Mo at 2.59", "1 Al at 2.61", "1 Al at 2.74", "1 Al at 2.76"]}, "the whole defect's resistivity, µΩ·cm per at.%": {"by our script, with Ziman's formula, along the jump": {"at the start": 11.1, "at the middle image": 11.7}, "at the start, as a mean over directions": {"by that formula": 11.3, "by the program's own solver, in r²SCAN": 11.4}}}, "series": ["The electrons' wind on the host atoms in conductors for wiring"], "structures, in r²SCAN": {"crystal": {"primitive vectors, Å": [[-4.9036, 0.0, 0.0], [2.4518, -4.2467, 0.0], [2.4518, 1.4156, 8.7385]], "atoms, Å": ["Al 0 -2.8311 0.0601", "Al -1.6847 0 6.5539", "Al 1.6847 -2.8311 2.1846", "Al 0 -2.8311 4.3092", "Al -0.8423 -1.3721 2.1846", "Al 0 0 8.6784", "Al 0.8423 -1.459 6.5539", "Al 0 0 4.4294", "Al -3.2941 -0.0434 2.1846", "Al 3.2941 -2.7877 6.5539", "Mo 2.4518 -1.4156 4.3693", "Mo 0 0 0"], "supercell, in primitive vectors": [[2, -1, 1], [-2, -1, 1], [-2, -3, -1]]}, "the jump's two sites, Å": [[-1.6847, -0.0, 6.5539], [-4.0613, -1.459, 6.5539]], "the atom and its nearest at the start, from its first site": ["Al -0.172 -0.072 -0.017", "Al -0.02 -2.742 -0.013", "Mo -0.711 -1.425 -2.267", "Al -0.836 -1.452 2.208", "Al -2.414 1.465 0.004", "Mo -0.774 1.406 2.184", "Al -0.788 1.398 -2.244", "Al 1.66 -0.001 -2.109", "Al 1.64 -0.015 2.095", "Al 0.062 2.753 -0.007", "Al 2.498 -1.457 -0.006", "Al 2.505 1.439 0.001", "Al -3.137 -0.095 -2.007", "Al -3.179 -0.12 2.007", "Mo 1.681 -2.838 2.182", "Al 1.682 -2.83 -2.251", "Mo 1.684 2.831 -2.186", "Al 1.68 2.82 2.245", "Al -1.603 -0.042 -4.374", "Al -3.154 -2.792 -2.208", "Al -1.614 0.028 4.355"], "the atom and its nearest at the top, from its first site": ["Al -1.461 -0.616 0.038", "Al -2.473 1.668 0.031", "Al -0.743 -1.483 2.32", "Mo -0.747 -1.47 -2.298", "Al 0.079 -2.718 -0.009", "Al -3.207 -0.059 2.072", "Al -3.182 -0.041 -2.045", "Mo -0.82 1.392 2.193", "Al -0.789 1.329 -2.176", "Al -4.892 0.025 -0.006", "Al -3.169 -2.796 -2.223", "Al 0.091 2.622 0.008", "Mo -3.221 -2.853 2.232", "Al 1.559 -0.02 2.007", "Al -2.427 -4.141 0.001", "Al 1.581 -0.028 -2.023", "Al -4.7 -2.7 0", "Al 2.537 -1.455 0.002", "Al -0.769 -4.25 2.116", "Al -0.759 -4.236 -2.12", "Al -1.62 0.027 4.372"]}, "run_times": ["r²SCAN relaxation of the perfect crystal (12 atoms): 57 s on 8 vCPUs (AMD EPYC).", "r²SCAN relaxations and nudged elastic band in the DFT code, in which at least one calculation stopped for want of memory (191 atoms): 2,890 s on 16 vCPUs (AMD EPYC).", "r²SCAN relaxations and nudged elastic band in the DFT code (191 atoms): 166 s on one H100.", "r²SCAN single points along a jump, with their models in local orbitals, in the DFT code (191 atoms): 6,528 s on 32 vCPUs (AMD EPYC).", "PBEsol stresses of the perfect crystal, for its volume, in the DFT code (12 atoms): 118 s on 8 vCPUs (AMD EPYC).", "PBEsol single points along a jump, with their models in local orbitals, in the DFT code (191 atoms): 6,897 s on 32 vCPUs (Intel Xeon).", "RPBE stresses of the perfect crystal, for its volume, in the DFT code (12 atoms): 119 s on 8 vCPUs (AMD EPYC).", "RPBE single points along a jump, with their models in local orbitals, in the DFT code (191 atoms): 4,985 s on 32 vCPUs (AMD EPYC).", "LAK stresses of the perfect crystal, for its volume, in the DFT code (12 atoms): 163 s on 8 vCPUs (Intel Xeon).", "LAK single points along a jump, with their models in local orbitals, in the DFT code (191 atoms): 11,425 s on 32 vCPUs (Intel Xeon).", "r²SCAN residual resistivity in the DFT code (191 atoms): 2,043 s on 16 vCPUs (Intel Xeon)."]}